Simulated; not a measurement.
{"formula": "InTa4S8", "space_group": "P6_3/mmc", "property": "electric field gradients and quadrupole couplings", "method": {"name": "r²SCAN", "program": "dft", "known_error": "In our tests on 74 crystals, 83 quadrupole couplings of various elements lay typically 10% from the measured ones, and within 25% four times in five, though small ones can be far off."}, "notes": ["The gradients are for atoms at rest. Vzz is the tensor's principal value of largest size. A coupling is the size of eQVzz/h, for the isotope's tabulated quadrupole moment Q (Stone, IAEA, INDC(NDS)-0833, 2021). A site's number counts its element's sites in the structure's order.", "Spin–orbit coupling is left out, which can move the gradients at and beside In and Ta. In our tests it moved some heavy elements' by next to nothing, and Bi's in Bi₂Se₃ by over half."], "structure": {"cell": {"a": 6.68, "c": 15.958}, "sites": [["In", "2a", 0, 0, 0], ["Ta", "2b", 0, 0, 0.25], ["Ta", "6h", 0.4942, 0.9884, 0.25], ["S", "4f", "1/3", "2/3", 0.15], ["S", "12k", 0.1675, 0.335, 0.6539]], "relaxed_in": "r²SCAN", "starting_structure": "a guess, made by putting other elements into another crystal's structure, and relaxing or resizing it with learned potentials"}, "values": {"sites": {"In": {"Vzz_1e21_V_per_m2": -4.31, "asymmetry": 0.0, "Vzz_axis": "along c", "isotope": "115In", "quadrupole_coupling_size_MHz": 80.5, "highest_NQR_line_MHz": 13.4}, "Ta1": {"Vzz_1e21_V_per_m2": -11.7, "asymmetry": 0.0, "isotope": "181Ta", "quadrupole_coupling_size_MHz": 893, "highest_NQR_line_MHz": 191}, "Ta2": {"Vzz_1e21_V_per_m2": -12.4, "asymmetry": 0.52, "isotope": "181Ta", "quadrupole_coupling_size_MHz": 950, "highest_NQR_line_MHz": 198}, "S1": {"Vzz_1e21_V_per_m2": -2.22, "asymmetry": 0.0, "isotope": "33S", "quadrupole_coupling_size_MHz": 3.73, "highest_NQR_line_MHz": 1.87}, "S2": {"Vzz_1e21_V_per_m2": -2.82, "asymmetry": 0.28, "isotope": "33S", "quadrupole_coupling_size_MHz": 4.73, "highest_NQR_line_MHz": 2.4}}}, "ground_state": {"method": "r²SCAN", "program": "dft", "energy_above_hull_meV_per_atom": 1, "magnetic_order": "none"}, "notes_on_the_results": {"notes": ["By Löwdin's projections, In's p orbital along the axis of Vzz holds 0.36 electrons, and the two across it 0.24 each on average. These counts move charge from anions to cations, so they compare only between sites with like neighbours, and to about 0.03 electron. In our tests an imbalance of under 0.2 electron followed the gradient poorly.", "At Ta1, Ta2, S1 and S2, a coarser mesh of k-points may change the gradient by up to a quarter, or by 0.04 × 10²¹ V/m² where it is small."]}, "run_times": {"this_property": ["r²SCAN single point with electric field gradients, 2 runs (26 atoms): 9 s (108 k-points) and 18 s (256 k-points) on 16 vCPUs (AMD EPYC).", "r²SCAN single point (26 atoms, 256 k-points): 25 s on 16 vCPUs (AMD EPYC).", "Together these used 14 vCPU-minutes."]}}